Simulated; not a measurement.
{"formula": "Na2BaP2O7", "space_group": "R32", "property": "refractive index and optical absorption", "method": {"name": "r²SCAN by independent particles, moved to HSE06's gap, without excitons, local fields, phonons or spin–orbit coupling", "program": "dft", "known_error": "In our tests on 54 crystals with direct gaps over 1.2 eV, it missed the refractive index measured below the gap by 3% on average, while Abbe numbers were about a quarter too high, and absorption near the edge was often only half the measured."}, "notes": ["The remaining notes are on the crystal's structure and ground state.", "The gap in r²SCAN is typically 20 to 30% too narrow, by our tests."], "structure": {"cell": {"a": 5.587, "c": 22.304}, "sites": [["Na", "6c", 0, 0, 0.2215], ["Ba", "3a", 0, 0, 0], ["P", "6c", 0, 0, 0.4281], ["O", "3b", 0, 0, 0.5], ["O", "18f", -0.0005, 0.2623, 0.5899]], "relaxed_in": "r²SCAN", "starting_structure": "a calculated one from the Alexandria database"}, "values": {"refractive_index_at_long_wavelengths": 1.51, "electronic_permittivity": 2.27, "refractive_index_at_589_nm": 1.52, "birefringence_at_long_wavelengths": 0.003, "birefringence_at_589_nm": 0.003, "abbe_number": 68, "onset_of_direct_absorption_at_1_per_μm_eV": 6.45, "onset_above_band_gap_eV": 0.66, "onset_of_direct_absorption_at_10_per_μm_eV": 7.88, "direct_absorption_at_589_nm_per_μm": 0, "efficiency_of_an_ideal_solar_cell_0.5_μm_thick_by_direct_absorption_percent": 0.0}, "ground_state": {"method": "r²SCAN", "program": "dft", "energy_above_hull_meV_per_atom": 95, "magnetic_order": "none"}, "notes_on_the_results": {"notes": ["Every transition is moved up by 1.10 eV, which makes the least direct gap 5.95 eV, as in HSE06. The band gap in HSE06 is 5.79 eV, and without phonons nothing is absorbed between the two.", "The transition across r²SCAN's least direct gap, at Γ, is weak: its Kane energy 2|p|²/m is 0.20 eV, as a mean over polarisations (0.30 across c and 0.00 along c). That is summed over the 3 transitions within about 0.03 eV of the lowest. The first transition at that point whose mean Kane energy is 1 eV or more lies 1.29 eV higher.", "Direct absorption that is under 1 per μm, but can still matter in a thick piece, begins at the least direct gap of 5.95 eV.", "Some polarisation reaches 1 per μm at 6.31 eV, and at 7.12 eV all of them do, a spread of 0.81 eV. By axis, it is first reached at 6.31 eV across c and 7.12 eV along c.", "Up to 13 eV, the mean ε₂, smoothed by 0.1 eV, has peaks of 1.5 at 9.9 eV, 2.7 at 10.8 eV and 2.9 at 12.4 eV.", "The onsets share the error of HSE06's gap. In our tests on crystals other than halides to which it gave 4 to 6 eV, HSE06 missed 14 measured band gaps by 0.4 eV on average, nearly always too narrow, and 28 edges of absorption by as much, either way."]}, "run_times": {"this_property": ["HSE06 single point with band energies (12 atoms, 36 k-points, bands at 2 k-points): 16 s on 16 vCPUs (Intel Xeon).", "r²SCAN single point with independent-particle optics (12 atoms, 108 k-points, 87 bands, k·p interpolation between the k-points): 44 s on 4 vCPUs (Intel Xeon).", "r²SCAN single point with independent-particle optics (12 atoms, 108 k-points, 1 k-point for the optics, 31 empty bands): 17 s on 4 vCPUs (Intel Xeon).", "Together these used 8.3 vCPU-minutes."]}}